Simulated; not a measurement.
{"formula": "Al2CTe", "space_group": "I-42d", "property": "phonon spectrum", "method": {"name": "harmonic phonons by finite displacements in r²SCAN", "program": "The DFT code for the forces and phonopy 4.13 for the interpolation, with our own scripts for the force constants and sums", "known_error": "In our tests of r²SCAN on insulators without moments, the highest optical frequency at Γ, without any longitudinal shift, was typically 1.3% from the measured one (91 crystals) and the entropy at 298 K 1.2% (62), with nine in ten within about 6 and 4%, but one soft polar mode was 30% too low."}, "notes": ["The force constants are from frozen waves at 4 distinct wavevectors, on a superlattice that is at least 10 Å across.", "The LO–TO splitting is from Born charges and ε∞ found by perturbation theory with r²SCAN.", "The optical frequencies at Γ are without the shift of the longitudinal modes.", "The sums over the modes are given whether or not the crystal survives to each temperature, and leave out anharmonicity and thermal expansion.", "An instability between the calculated wavevectors could be missed, as could a weak one to a uniform strain.", "The Debye temperature is that of a Debye spectrum with the same mean frequency, and can lie far from the usual one, which rests on the sound waves.", "The dispersion's lines are in the reciprocal axes of the conventional cell, and run from Γ up to the wave that doubles the primitive cell. A point with * is interpolated, which is least sure for the lowest branches, and can make a real mode imaginary. At ζ = 0 the longitudinal modes have their shift for that direction.", "Wavevectors q are in the reciprocal axes of the conventional cell.", "The values leave out spin–orbit coupling.", "The remaining notes are on the crystal's structure and ground state.", "With spin–orbit coupling a gap in r²SCAN is usually too narrow, so it needn't be nearer the real one than the gap without."], "caution": "The crystal's structure or ground state is in some doubt; see the notes after the results.", "values": {"has_imaginary_modes": false, "highest_frequency_cm-1": 775, "optical_frequencies_at_gamma_cm-1": [120, 120, 132, 184, 214, 214, 225, 225, 291, 291, 300, 316, 323, 344, 469, 582, 582, 652, 662, 662, 714], "highest_longitudinal_frequency_at_gamma_cm-1": 775, "frequencies_at_zone_boundary_cm-1": {"q = (1/2, 1/2, 0)": [81, 81, 98, 98, 115, 115, 200, 200, 240, 240, 247, 247, 282, 282, 329, 329, 412, 412, 616, 616, 643, 643, 695, 695], "q = (1/2, 0, 1/2)": [85, 97, 109, 118, 119, 130, 192, 194, 242, 249, 257, 260, 270, 288, 303, 306, 366, 426, 605, 622, 662, 677, 687, 710], "q = (0, 0, 1)": [96, 96, 108, 108, 108, 108, 196, 196, 248, 248, 256, 256, 263, 263, 309, 309, 418, 418, 598, 598, 649, 649, 726, 726]}, "dispersion_cm-1": {"(ζ, 0, 0)": {"ζ = 0": [0, 0, 0, 120, 120, 132, 184, 214, 217, 225, 234, 291, 300, 312, 316, 323, 344, 469, 582, 597, 652, 662, 714, 725], "ζ = 1/4*": [59, 61, 82, 116, 120, 131, 181, 207, 210, 233, 238, 287, 287, 298, 316, 330, 348, 450, 600, 601, 659, 663, 710, 716], "ζ = 1/2*": [85, 96, 102, 121, 124, 134, 186, 201, 222, 240, 256, 268, 283, 293, 294, 315, 368, 417, 605, 631, 661, 672, 693, 706], "ζ = 3/4*": [91, 94, 107, 111, 117, 125, 195, 214, 228, 248, 249, 256, 270, 276, 307, 317, 393, 410, 602, 631, 647, 653, 711, 716], "ζ = 1": [96, 96, 108, 108, 108, 108, 196, 196, 248, 248, 256, 256, 263, 263, 309, 309, 418, 418, 598, 598, 649, 649, 726, 726]}, "(ζ, ζ, 0)": {"ζ = 0": [0, 0, 0, 120, 120, 132, 184, 214, 217, 225, 234, 291, 300, 312, 316, 323, 344, 469, 582, 597, 652, 662, 714, 725], "ζ = 1/8*": [36, 45, 64, 117, 122, 130, 182, 213, 215, 230, 232, 279, 296, 299, 320, 337, 346, 459, 591, 600, 649, 668, 711, 721], "ζ = 1/4*": [67, 84, 104, 109, 110, 131, 182, 201, 216, 238, 242, 261, 284, 293, 320, 324, 379, 438, 605, 607, 643, 678, 698, 710], "ζ = 3/8*": [87, 88, 96, 104, 116, 117, 188, 212, 218, 243, 247, 252, 276, 289, 324, 325, 403, 420, 608, 622, 630, 671, 687, 702], "ζ = 1/2": [81, 81, 98, 98, 115, 115, 200, 200, 240, 240, 247, 247, 282, 282, 329, 329, 412, 412, 616, 616, 643, 643, 695, 695]}, "(0, 0, ζ)": {"ζ = 0": [0, 0, 0, 120, 120, 132, 187, 214, 214, 225, 225, 291, 291, 300, 316, 338, 344, 469, 582, 582, 652, 662, 662, 775], "ζ = 1/4*": [34, 34, 45, 119, 119, 130, 188, 214, 214, 224, 224, 289, 289, 298, 304, 345, 357, 460, 584, 584, 660, 661, 661, 772], "ζ = 1/2*": [65, 65, 80, 115, 115, 123, 196, 208, 208, 228, 228, 283, 283, 293, 296, 342, 383, 442, 589, 589, 656, 656, 680, 762], "ζ = 3/4*": [87, 87, 99, 111, 111, 115, 200, 200, 221, 239, 239, 272, 272, 281, 298, 326, 404, 428, 595, 595, 651, 651, 703, 746], "ζ = 1": [96, 96, 108, 108, 108, 108, 196, 196, 248, 248, 256, 256, 263, 263, 309, 309, 418, 418, 598, 598, 649, 649, 726, 726]}}, "density_of_states": {"bin_width_cm-1": 40, "percent_of_modes": [0, 3, 17, 5, 5, 10, 13, 9, 5, 4, 4, 1, 0, 0, 1, 8, 8, 7, 1, 0]}, "mean_frequency_cm-1": 331, "mean_frequency_by_element_cm-1": {"Al": 309, "C": 582, "Te": 124}, "debye_temperature_of_the_mean_frequency_K": 635, "widest_gap_cm-1": 113, "branch_groups": [{"branches": 6, "range_cm-1": [0, 135], "kinetic_energy_percent": {"Te": 84, "Al": 14}}, {"branches": 12, "range_cm-1": [181, 469], "kinetic_energy_percent": {"Al": 84}}, {"branches": 6, "range_cm-1": [582, 775], "kinetic_energy_percent": {"C": 82, "Al": 18}}], "zero_point_energy_meV_per_atom": 61.5, "vibrational_free_energy_meV_per_atom": {"50 K": 61, "100 K": 59, "200 K": 49, "298 K": 30, "600 K": -65, "1000 K": -246}, "vibrational_entropy_J_per_K_mol_atoms": {"50 K": 1.6, "100 K": 5.9, "200 K": 14.7, "298 K": 21.9, "600 K": 37.1, "1000 K": 49.3}, "isochoric_heat_capacity_J_per_K_mol_atoms": {"50 K": 3.7, "100 K": 9.3, "200 K": 16.2, "298 K": 19.6, "600 K": 23.3, "1000 K": 24.3}, "isochoric_specific_heat_at_298_K_J_per_g_K": 0.406, "mean_on_site_force_constant_N_per_m": {"Al": 182, "C": 259, "Te": 137}, "rms_displacement_along_one_axis_at_298_K_Å": {"Al": 0.079, "C": 0.074, "Te": 0.075}, "rms_displacement_along_one_axis_at_0_K_Å": {"Al": 0.05, "C": 0.054, "Te": 0.035}, "rms_displacement_by_axis_at_298_K_Å": {"Al": {"c": 0.079, "perpendicular to c": 0.078}, "C": {"c": 0.072, "perpendicular to c": 0.075}, "Te": {"c": 0.079, "perpendicular to c": 0.072}}}, "structure": {"cell": {"a": 5.453, "c": 10.042}, "sites": [["Al", "8d", 0.1352, 0.25, 0.125], ["C", "4a", 0, 0, 0], ["Te", "4b", 0, 0, 0.5]], "relaxed_in": "r²SCAN", "starting_structure": "a calculated one from the Alexandria database"}, "ground_state": {"method": "r²SCAN", "program": "dft", "energy_above_hull_meV_per_atom": 103, "magnetic_order": "none"}, "notes_on_the_results": {"notes": ["The zone's boundary is listed only where a wave doubles the cell. The softest mode there has 85% of its kinetic energy on Te and 13% on Al. Te moves furthest.", "The remaining notes are on the crystal's structure and ground state.", "Without spin–orbit coupling, a narrow gap in r²SCAN of a compound of Sb, Te, Hg or Tl can be too wide as well as too narrow."]}, "run_times": {"this_property": ["r²SCAN single point, 9 runs (8 atoms, 6×6×6 k-mesh): 19 to 47 s each on 4 vCPUs (AMD EPYC), summing to 5.7 min.", "r²SCAN single point, 22 runs (16 atoms, 108 k-points): 11 to 18 s each on 16 vCPUs (AMD EPYC), summing to 5.5 min.", "r²SCAN DFPT permittivity and Born charges with their ground state (8 atoms, 147 k-points, 8×8×8 k-mesh for the density and further k-points of its own for the field's response): 23 s on 16 vCPUs (AMD EPYC).", "phonopy, phonon spectrum and thermal properties from given force constants (8 atoms): 3 s on 4 vCPUs (AMD EPYC).", "phonopy, phonon density of states from given force constants (8 atoms): 2 s on 4 vCPUs (AMD EPYC).", "phonopy, phonon dispersion from given force constants (8 atoms): 2 s on 4 vCPUs (AMD EPYC).", "Together these used 2.0 vCPU-hours."]}}